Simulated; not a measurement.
{"guest": "Pt", "face": "Al₃Ti(110)", "about": "Pt in place of Al, from the face inwards. That bears on whether it gathers at the face of a growing film of Al3Ti, or is buried in it. The face was cut from the crystal with a = 3.83, c = 8.61 Å, with Al outermost.", "method": "Plane-wave PAW DFT in VASP 6.6.1, with its usual datasets at 450 eV. rev-vdW-DF2 made the structures, from the proposals of the learned potential PET-MAD. RPBE, BEEF-vdW and r²SCAN+rVV10 are single points on those, with all lengths scaled to each one's own lattice. The face is an ideal one, in a small cell with no other defect, and energies are electronic unless they say otherwise. The slab is Al42Ti12, 10.8 Å thick with its lowest 18 atoms held, in a cell of 0.70 nm² by 24.3 Å. Its k-mesh is 3×3 for structures and 4×4 shifted for energies, which are extrapolated from a Gaussian smearing of 0.2 eV, and have a dipole correction. The slab's runs have no spin, and each state was tested for a magnet from one start in rev-vdW-DF2. Against rev-vdW-DF2's, lengths are +1.0% in RPBE, +0.1% in BEEF-vdW, -0.4% in r²SCAN+rVV10. The guest is counted from solid Pt, and the atom that it replaces from solid Al, which needn't be in equilibrium with this compound.", "search": "One Al atom was replaced in each of 4 of its planes, which belong to 2 unlike sublattices. Energies are compared within each. At each site, PET-MAD relaxed 32 starts up to 1.5 Å off the site, and DFT the lowest one or two that stayed within 2.4 Å of it and left the other atoms on theirs. Any structure in which whole planes of the film had slid was set aside, even if lower, since these values are for the unfaulted film. The guest may be lower between the atoms, on top of the face, or where a neighbour has filled the site, none of which is sought here, and nor is any barrier.", "known_errors": ["Our check against measurements, mostly quoted ones, had only lone atoms in pure metals, with no halogen and only two on a lattice site. It added the interstitials' zero-point energies. For the deepest H's energy against the enthalpy of solution in the bulk, in 14 cases (H), rev-vdW-DF2 was off by a mean 0.11 eV (24% of their mean size), and by 21% in the changes between them, which met our mark. The first figure is 42% in RPBE, 52% in BEEF-vdW and 23% in r²SCAN+rVV10. For the face's state against the deepest, beside the enthalpy of segregation, in 15 cases (C, S, Si and H), rev-vdW-DF2 was off by a mean 0.29 eV (23% of their mean size), and by 56% in the changes between them, which missed our mark. The first figure is 25% in RPBE, 25% in BEEF-vdW and 30% in r²SCAN+rVV10. Those on a lattice site were off by 0.70 eV (50%) and 0.75 eV (79%), against measurements that we had marked beforehand as weak.", "In random samples, the differences between a case's states and tops moved by a mean 0.01 eV (1% of their mean size) and at most 0.10 eV, in 174 cases, with two more k-points each way in rev-vdW-DF2. Lone atoms' formation energies then moved by a mean 0.01 eV (1% of their mean size) and at most 0.14 eV, in 171 cases. The Bader charges' grid wasn't tested.", "Our DFT code, a second code with its own datasets, differed on the energies between states and tops by a mean 0.02 eV (1% of their mean size) and at most 0.14 eV, in 122 cases, and in r²SCAN+rVV10 by a mean 0.02 eV (1% of their mean size) and at most 0.15 eV, in 122 cases. It didn't repeat the formation energies.", "On lattice sites, a larger slab moved those differences in rev-vdW-DF2 by a mean 0.11 eV (13% of their mean size) and at most 0.53 eV, in 18 cases, and the formation energies by a mean 0.09 eV (5% of their mean size) and at most 0.59 eV, in 20 cases.", "Between the atoms, a larger slab moved those differences in rev-vdW-DF2 by a mean 0.08 eV (4% of their mean size) and at most 0.37 eV, in 9 cases, and the formation energies by a mean 0.05 eV (4% of their mean size) and at most 0.20 eV, in 9 cases.", "With three times the starts, on the same potential, 1 of 119 states and 1 of 15 tops were new or over 0.05 eV lower."], "sites": [{"site_under_the_outermost_atoms_Å": 0.0, "sublattice": "A", "the_guest_lies": "in the site", "formation_energy_eV": {"rev-vdW-DF2": -0.76, "RPBE": -0.94, "BEEF-vdW": -0.85, "r²SCAN+rVV10": -0.79, "range": "0.18 eV, 22% of their mean size", "signs": "agree"}, "energy_over_that_at_5.4_Å_eV": {"rev-vdW-DF2": 0.06, "RPBE": -0.1, "BEEF-vdW": -0.14, "r²SCAN+rVV10": 0.04, "range": "0.20 eV, of values near zero", "signs": "differ"}, "in_rev-vdW-DF2": {"move_off_the_site_Å": 0.16, "height_over_the_clean_face's_outermost_atoms_Å": -0.16, "nearest_neighbours_Å": {"Al": [2.51, 2.62, 2.63, 2.67, 2.67], "Ti": [2.78, 2.78]}, "bader_charge_e": -2.29, "largest_move_of_a_film_atom_Å": 0.1, "it_and_its_neighbours_Å": "Pt 0.00 0.00 -0.16; Al 0.00 0.00 -2.67; Al -2.31 -1.22 0.03; Al 2.32 1.22 0.03; Al -2.18 1.23 -1.08; Al 2.18 -1.23 -1.08; Ti -0.20 -2.54 -1.27; Ti 0.20 2.54 -1.27"}}, {"site_under_the_outermost_atoms_Å": 1.1, "sublattice": "B", "the_guest_lies": "in the site", "formation_energy_eV": {"rev-vdW-DF2": -0.75, "RPBE": -0.8, "BEEF-vdW": -0.71, "r²SCAN+rVV10": -0.76, "range": "0.09 eV, 12% of their mean size", "signs": "agree"}, "energy_over_that_at_4.0_Å_eV": {"rev-vdW-DF2": -0.7, "RPBE": -0.67, "BEEF-vdW": -0.81, "r²SCAN+rVV10": -0.72, "range": "0.14 eV, 19% of their mean size", "signs": "agree"}, "in_rev-vdW-DF2": {"move_off_the_site_Å": 0.04, "height_over_the_clean_face's_outermost_atoms_Å": -1.15, "nearest_neighbours_Å": {"Al": [2.68, 2.68, 2.68, 2.68, 2.93, 2.93, 2.93, 2.93], "Ti": [2.79, 2.8, 2.87]}, "bader_charge_e": -2.4, "largest_move_of_a_film_atom_Å": 0.12, "it_and_its_neighbours_Å": "Pt 0.00 0.00 -1.15; Al -2.12 1.18 -0.02; Al 0.21 2.42 -0.02; Al -0.21 -2.42 -0.02; Al 2.12 -1.19 -0.02; Ti 2.47 1.31 -1.27; Ti -2.47 -1.31 -1.27; Ti 0.00 0.00 -4.02; Al 0.21 2.50 -2.66; Al -2.19 1.23 -2.66; Al 2.19 -1.24 -2.66; Al -0.21 -2.51 -2.66"}}, {"site_under_the_outermost_atoms_Å": 4.0, "sublattice": "B", "the_guest_lies": "beside or over the vacancy, rather than in it", "formation_energy_eV": {"rev-vdW-DF2": -0.05, "RPBE": -0.13, "BEEF-vdW": 0.1, "r²SCAN+rVV10": -0.03, "range": "0.23 eV, of values near zero", "signs": "differ"}, "in_rev-vdW-DF2": {"move_off_the_site_Å": 0.88, "height_over_the_clean_face's_outermost_atoms_Å": -3.92, "nearest_neighbours_Å": {"Al": [2.46, 2.46, 2.48, 2.48], "Ti": [2.78, 2.78, 2.81, 2.82]}, "bader_charge_e": -3.07, "largest_move_of_a_film_atom_Å": 0.23, "it_and_its_neighbours_Å": "Pt 0.00 0.00 -3.92; Al -1.93 0.49 -2.47; Al 0.68 1.87 -2.47; Al 0.66 1.85 -5.43; Al -1.90 0.50 -5.43; Ti -1.96 -1.98 -4.01; Ti 2.74 0.50 -4.01; Ti 0.40 -0.75 -1.24; Ti 0.41 -0.77 -6.60"}}, {"site_under_the_outermost_atoms_Å": 5.4, "sublattice": "A", "the_guest_lies": "in the site", "formation_energy_eV": {"rev-vdW-DF2": -0.81, "RPBE": -0.84, "BEEF-vdW": -0.7, "r²SCAN+rVV10": -0.83, "range": "0.14 eV, 18% of their mean size", "signs": "agree"}, "in_rev-vdW-DF2": {"move_off_the_site_Å": 0.02, "height_over_the_clean_face's_outermost_atoms_Å": -5.37, "nearest_neighbours_Å": {"Al": [2.66, 2.67, 2.67, 2.71, 2.8, 2.8, 2.83, 2.83], "Ti": [2.86, 2.86, 2.89, 2.89]}, "bader_charge_e": -2.77, "largest_move_of_a_film_atom_Å": 0.09, "it_and_its_neighbours_Å": "Pt 0.00 0.00 -5.37; Al 0.00 0.00 -2.71; Al -2.36 -1.25 -5.34; Al 2.36 1.25 -5.34; Al 0.00 0.00 -8.08; Al -0.21 -2.45 -6.71; Al 0.21 2.45 -6.71; Al 2.15 -1.21 -3.99; Al -2.15 1.21 -3.99; Ti 2.22 -1.26 -6.67; Ti -2.22 1.26 -6.67; Ti -0.21 -2.54 -4.01; Ti 0.21 2.54 -4.01"}}], "run_times": ["rev-vdW-DF2 single points on a crystal at several volumes in VASP, 3 runs (1 to 4 atoms): 353 to 546 s each on 16 vCPUs (AMD EPYC, Intel Xeon).", "RPBE single points on a crystal at several volumes in VASP, 3 runs (1 to 4 atoms): 19 to 60 s each on 16 vCPUs (AMD EPYC).", "BEEF-vdW single points on a crystal at several volumes in VASP, 3 runs (1 to 4 atoms): 347 to 553 s each on 16 vCPUs (AMD EPYC).", "r²SCAN+rVV10 single points on a crystal at several volumes in VASP, 3 runs (1 to 4 atoms): 100 to 242 s each on 16 vCPUs (AMD EPYC).", "a search with the learned potential PET-MAD, 5 runs (54 atoms): 29 to 69 s each on 16 vCPUs (AMD EPYC).", "rev-vdW-DF2 relaxation of a slab in VASP, with the learned potential PET-MAD choosing the steps, 6 runs (54 atoms): 508 to 1,503 s each on 16 vCPUs (AMD EPYC, Intel Xeon).", "rev-vdW-DF2 single point on a slab in VASP, with Bader's charges by critic2, 5 runs (54 atoms): 504 to 1,061 s each on 16 vCPUs (AMD EPYC, Intel Xeon).", "RPBE, BEEF-vdW and r²SCAN+rVV10 single points on a slab in VASP, 5 runs (54 atoms): 1,869 to 3,744 s each on 16 vCPUs (AMD EPYC).", "rev-vdW-DF2 test for spin in VASP, 5 runs (54 atoms): 767 to 1,983 s each on 16 vCPUs (AMD EPYC, Intel Xeon)."]}